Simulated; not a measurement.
{"formula": "AgZn2AlTe4", "space_group": "I-42m", "property": "phonon spectrum", "method": {"name": "harmonic phonons by finite displacements in r²SCAN+rVV10", "program": "The DFT code for the forces and phonopy 4.13 for the interpolation, with our own scripts for the force constants and sums", "known_error": "In our tests of r²SCAN on insulators without moments, the highest optical frequency at Γ, without any longitudinal shift, was typically 1.3% from the measured one (91 crystals) and the entropy at 298 K 1.2% (62), with nine in ten within about 6 and 4%, but one soft polar mode was 30% too low."}, "notes": ["The force constants are from frozen waves at 4 distinct wavevectors, on a superlattice that is at least 12 Å across.", "The LO–TO splitting is from Born charges and ε∞ found by perturbation theory with r²SCAN.", "The optical frequencies at Γ are without the shift of the longitudinal modes.", "The sums over the modes are given whether or not the crystal survives to each temperature, and leave out anharmonicity and thermal expansion.", "An instability between the calculated wavevectors could be missed, as could a weak one to a uniform strain.", "The Debye temperature is that of a Debye spectrum with the same mean frequency, and can lie far from the usual one, which rests on the sound waves.", "The dispersion's lines are in the reciprocal axes of the conventional cell, and run from Γ up to the wave that doubles the primitive cell. A point with * is interpolated, which is least sure for the lowest branches, and can make a real mode imaginary. At ζ = 0 the longitudinal modes have their shift for that direction.", "Wavevectors q are in the reciprocal axes of the conventional cell.", "The values leave out spin–orbit coupling.", "The remaining notes are on the crystal's structure and ground state.", "r²SCAN+rVV10 puts Cu's and Ag's filled d levels too high, so such a compound's gap is typically 0.6 to 1.1 eV too narrow, and can close.", "With spin–orbit coupling a gap in r²SCAN+rVV10 is usually too narrow, so it needn't be nearer the real one than the gap without."], "structure": {"cell": {"a": 6.202, "c": 12.129}, "sites": [["Ag", "2a", 0, 0, 0], ["Zn", "4d", 0, 0.5, 0.25], ["Al", "2b", 0, 0, 0.5], ["Te", "8i", 0.2406, 0.2406, 0.3719]], "relaxed_in": "r²SCAN+rVV10", "starting_structure": "a calculated one, made by putting other elements into a structure from the Materials Project or the Crystallography Open Database and relaxing it with the learned potential PET-OMat"}, "values": {"has_imaginary_modes": false, "highest_frequency_cm-1": 330, "optical_frequencies_at_gamma_cm-1": [42, 42, 63, 64, 77, 77, 128, 130, 130, 131, 143, 148, 170, 170, 174, 174, 175, 175, 306, 306, 317], "highest_longitudinal_frequency_at_gamma_cm-1": 330, "frequencies_at_zone_boundary_cm-1": {"q = (1/2, 1/2, 0)": [35, 35, 38, 39, 46, 47, 69, 71, 109, 111, 123, 130, 136, 145, 151, 169, 170, 172, 176, 177, 180, 309, 319, 321], "q = (0, 0, 1)": [36, 36, 45, 45, 48, 52, 61, 61, 92, 97, 132, 132, 139, 142, 146, 166, 170, 170, 178, 178, 192, 315, 315, 330], "q = (1/2, 0, 1/2)": [39, 40, 45, 54, 58, 64, 71, 74, 95, 97, 117, 127, 136, 144, 148, 164, 167, 172, 173, 184, 187, 310, 312, 319]}, "dispersion_cm-1": {"(ζ, 0, 0)": {"ζ = 0": [0, 0, 0, 42, 42, 63, 64, 77, 78, 128, 130, 131, 132, 143, 148, 171, 171, 174, 174, 175, 187, 306, 317, 318], "ζ = 1/4*": [26, 28, 43, 46, 46, 61, 64, 76, 76, 120, 120, 133, 138, 144, 145, 166, 170, 171, 174, 179, 188, 309, 313, 317], "ζ = 1/2*": [38, 43, 44, 51, 60, 69, 69, 71, 88, 109, 112, 129, 132, 145, 148, 165, 166, 173, 174, 183, 186, 312, 313, 317], "ζ = 3/4*": [38, 40, 46, 53, 54, 56, 61, 67, 98, 100, 119, 131, 134, 143, 148, 165, 172, 172, 177, 181, 185, 314, 316, 322], "ζ = 1": [36, 36, 45, 45, 48, 52, 61, 61, 92, 97, 132, 132, 139, 142, 146, 166, 170, 170, 178, 178, 192, 315, 315, 330]}, "(ζ, ζ, 0)": {"ζ = 0": [0, 0, 0, 42, 42, 63, 64, 77, 78, 128, 130, 131, 132, 143, 148, 171, 171, 174, 174, 175, 187, 306, 317, 318], "ζ = 1/8*": [16, 21, 34, 42, 46, 62, 63, 76, 77, 122, 124, 134, 136, 143, 146, 167, 171, 172, 175, 177, 187, 308, 315, 317], "ζ = 1/4*": [29, 38, 41, 44, 57, 64, 66, 69, 76, 119, 119, 132, 138, 144, 146, 166, 170, 173, 174, 179, 185, 312, 313, 315], "ζ = 3/8*": [36, 39, 40, 41, 50, 54, 65, 73, 91, 121, 122, 125, 140, 142, 149, 168, 170, 173, 175, 178, 182, 310, 317, 318], "ζ = 1/2": [35, 35, 38, 39, 46, 47, 69, 71, 109, 111, 123, 130, 136, 145, 151, 169, 170, 172, 176, 177, 180, 309, 319, 321]}, "(0, 0, ζ)": {"ζ = 0": [0, 0, 0, 42, 42, 63, 64, 77, 77, 128, 130, 130, 131, 144, 148, 170, 170, 174, 175, 175, 188, 306, 306, 330], "ζ = 1/4*": [13, 13, 24, 42, 42, 62, 63, 75, 75, 129, 130, 130, 131, 139, 149, 171, 171, 173, 175, 175, 188, 307, 307, 330], "ζ = 1/2*": [25, 25, 43, 43, 45, 58, 61, 69, 69, 125, 131, 131, 133, 137, 149, 170, 170, 171, 176, 176, 190, 311, 311, 330], "ζ = 3/4*": [34, 34, 44, 44, 49, 54, 64, 64, 75, 112, 132, 132, 137, 140, 148, 168, 170, 170, 177, 177, 191, 314, 314, 330], "ζ = 1": [36, 36, 45, 45, 48, 52, 61, 61, 92, 97, 132, 132, 139, 142, 146, 166, 170, 170, 178, 178, 192, 315, 315, 330]}}, "density_of_states": {"bin_width_cm-1": 20, "percent_of_modes": [0, 7, 16, 11, 2, 7, 11, 8, 19, 6, 0, 0, 0, 0, 0, 11, 1]}, "mean_frequency_cm-1": 137, "mean_frequency_by_element_cm-1": {"Ag": 85, "Zn": 134, "Al": 286, "Te": 114}, "debye_temperature_of_the_mean_frequency_K": 262, "widest_gap_cm-1": 114, "branch_groups": [{"branches": 15, "range_cm-1": [0, 152], "kinetic_energy_percent": {"Te": 62, "Ag": 20, "Zn": 15}}, {"branches": 6, "range_cm-1": [164, 192], "kinetic_energy_percent": {"Zn": 61, "Te": 39}}, {"branches": 3, "range_cm-1": [306, 330], "kinetic_energy_percent": {"Al": 88, "Te": 11}}], "zero_point_energy_meV_per_atom": 25.4, "vibrational_free_energy_meV_per_atom": {"50 K": 24, "100 K": 17, "200 K": -9, "298 K": -46, "600 K": -204, "1000 K": -472}, "vibrational_entropy_J_per_K_mol_atoms": {"50 K": 7.5, "100 K": 17.5, "200 K": 31.7, "298 K": 41.0, "600 K": 58.0, "1000 K": 70.6}, "isochoric_heat_capacity_J_per_K_mol_atoms": {"50 K": 10.8, "100 K": 18.0, "200 K": 22.5, "298 K": 23.8, "600 K": 24.6, "1000 K": 24.8}, "isochoric_specific_heat_at_298_K_J_per_g_K": 0.245, "mean_on_site_force_constant_N_per_m": {"Ag": 59, "Zn": 82, "Al": 140, "Te": 124}, "rms_displacement_along_one_axis_at_298_K_Å": {"Ag": 0.152, "Zn": 0.13, "Al": 0.112, "Te": 0.112}, "rms_displacement_along_one_axis_at_0_K_Å": {"Ag": 0.051, "Zn": 0.051, "Al": 0.054, "Te": 0.04}, "rms_displacement_by_axis_at_298_K_Å": {"Ag": {"c": 0.153, "perpendicular to c": 0.152}, "Zn": {"c": 0.132, "perpendicular to c": 0.129}, "Al": {"c": 0.107, "perpendicular to c": 0.114}, "Te": {"c": 0.113, "perpendicular to c": 0.111}}}, "ground_state": {"method": "r²SCAN+rVV10", "program": "dft", "energy_above_hull_meV_per_atom": 5, "magnetic_order": "none"}, "notes_on_the_results": {"notes": ["The zone's boundary is listed only where a wave doubles the cell. The softest mode there has 51% of its kinetic energy on Te, 33% on Ag and 16% on Zn. Ag moves furthest."]}, "run_times": {"this_property": ["r²SCAN+rVV10 single point (8 atoms, 128 k-points): 18 s on 4 vCPUs (AMD EPYC).", "r²SCAN+rVV10 single point, 34 runs: from 10 s (8 atoms, 128 k-points) to 30 s (16 atoms, 64 k-points) on 16 vCPUs (AMD EPYC), summing to 9.7 min.", "r²SCAN DFPT permittivity and Born charges with their ground state (8 atoms, 75 k-points, 7×7×7 k-mesh for the density and further k-points of its own for the field's response): 39 s on 16 vCPUs (AMD EPYC).", "phonopy, phonon spectrum and thermal properties from given force constants (8 atoms): 3 s on 4 vCPUs (AMD EPYC).", "phonopy, phonon density of states from given force constants (8 atoms): 2 s on 4 vCPUs (AMD EPYC).", "phonopy, phonon dispersion from given force constants (8 atoms): 2 s on 4 vCPUs (AMD EPYC).", "Together these used 2.8 vCPU-hours."]}}